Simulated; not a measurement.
{"series": "on several surfaces: first AlEt₃ monomer binds at X–H and loses Et as C₂H₆; and in this step O₃ enters the grafted atom's bond to Et", "what_changes": "the surface", "about": "These values are gathered from the members' own records, and the series may have further members that aren't given here. A pair of members is compared in the methods that have both. The methods disagree on it if two put it in opposite orders, each by more than any stated margin, and it's otherwise too close to tell if one is within that margin. Signs are counted likewise. A percentage is null where the mean size is within the margin. Agreement between methods doesn't show that they're right.", "quantities": [{"quantity": "the adsorption energy, in eV", "methods_and_checks": [{"for": ["hydroxylated α-Al₂O₃(0001), with 15.3 bridging OH per nm²"], "about": "Plane-wave PAW DFT on slabs in the DFT code, with no zero-point terms. A learned potential proposed the structures, r²SCAN+rVV10 converged them, and any other method is a single point on those. This sort of step hasn't been checked against measurements. Where 17 of our saddles' energies from the gas were set against experiments, mostly for small molecules on silicon and metals, r²SCAN+rVV10 was off by 0.38 eV on average (70% of their mean size), and too low in 16. On the same structures the error was 0.30 eV (55%) in rev-vdW-DF2, 0.28 eV (51%) in RPBE. RPBE has no dispersion term, so can put a state that dispersion binds, as it does a large adsorbed molecule, far too high. The methods' agreement is therefore also counted without it."}, {"for": ["α-cristobalite SiO₂(101) with 4.9 single silanols per nm²"], "about": "Plane-wave PAW DFT on slabs in the DFT code, with no zero-point terms. A learned potential proposed the structures, r²SCAN+rVV10 converged them, and any other method is a single point on those. This sort of step hasn't been checked against measurements. Where 17 of our saddles' energies from the gas were set against experiments, mostly for small molecules on silicon and metals, r²SCAN+rVV10 was off by 0.38 eV on average (70% of their mean size), and too low in 16. On the same structures the error was 0.30 eV (55%) in rev-vdW-DF2, 0.28 eV (51%) in RPBE. RPBE has no dispersion term, so can put a state that dispersion binds, as it does a large adsorbed molecule, far too high. The methods' agreement is therefore also counted without it. A value “on a cluster” is a hybrid's on the slab, corrected to the named method on a cluster that is cut from it, and so isn't independent of that hybrid's."}], "members": [{"member": "hydroxylated α-Al₂O₃(0001), with 15.3 bridging OH per nm²", "note": "Its own record lists a doubt. In its adsorbed state the surface is already a radical, so the gas has begun to react.", "r²SCAN+rVV10": -1.8, "HSE06-D3(BJ)": -1.48, "rev-vdW-DF2": -1.32, "RPBE": -0.71, "ωB97M-V": -1.59}, {"member": "α-cristobalite SiO₂(101) with 4.9 single silanols per nm²", "note": "Its own record lists a doubt. In its adsorbed state the surface is already a radical, so the gas has begun to react.", "r²SCAN+rVV10": -1.6, "HSE06-D3(BJ)": -1.24, "rev-vdW-DF2": -1.25, "RPBE": -0.86}], "agreement": {"margin": 0.03, "all methods but RPBE": {"on_each_member's_sign": {"agree": 2, "disagree": 0}, "on_each_pair's_order": {"agree": 1, "disagree": 0}}, "all methods": {"on_each_member's_sign": {"agree": 2, "disagree": 0}, "on_each_pair's_order": {"agree": 0, "disagree": 1}}, "HSE06-D3(BJ) against r²SCAN+rVV10": {"on_each_member's_sign": {"agree": 2, "disagree": 0}, "on_each_pair's_order": {"agree": 1, "disagree": 0}, "mean_difference": 0.34, "mean_absolute_difference_as_percent_of_the_mean_size": 20.0, "mean_absolute_difference_in_changes_between_members_as_percent_of_their_mean_size": 20.0}, "rev-vdW-DF2 against r²SCAN+rVV10": {"on_each_member's_sign": {"agree": 2, "disagree": 0}, "on_each_pair's_order": {"agree": 1, "disagree": 0}, "mean_difference": 0.415, "mean_absolute_difference_as_percent_of_the_mean_size": 24.4, "mean_absolute_difference_in_changes_between_members_as_percent_of_their_mean_size": 65.0}, "RPBE against r²SCAN+rVV10": {"on_each_member's_sign": {"agree": 2, "disagree": 0}, "on_each_pair's_order": {"agree": 0, "disagree": 1}, "mean_difference": 0.915, "mean_absolute_difference_as_percent_of_the_mean_size": 53.8, "mean_absolute_difference_in_changes_between_members_as_percent_of_their_mean_size": 175.0}}}, {"quantity": "the reaction energy, in eV", "methods_and_checks": [{"for": ["hydroxylated α-Al₂O₃(0001), with 15.3 bridging OH per nm²"], "about": "Plane-wave PAW DFT on slabs in the DFT code, with no zero-point terms. A learned potential proposed the structures, r²SCAN+rVV10 converged them, and any other method is a single point on those. This sort of step hasn't been checked against measurements. Where 17 of our saddles' energies from the gas were set against experiments, mostly for small molecules on silicon and metals, r²SCAN+rVV10 was off by 0.38 eV on average (70% of their mean size), and too low in 16. On the same structures the error was 0.30 eV (55%) in rev-vdW-DF2, 0.28 eV (51%) in RPBE. RPBE has no dispersion term, so can put a state that dispersion binds, as it does a large adsorbed molecule, far too high. The methods' agreement is therefore also counted without it."}, {"for": ["α-cristobalite SiO₂(101) with 4.9 single silanols per nm²"], "about": "Plane-wave PAW DFT on slabs in the DFT code, with no zero-point terms. A learned potential proposed the structures, r²SCAN+rVV10 converged them, and any other method is a single point on those. This sort of step hasn't been checked against measurements. Where 17 of our saddles' energies from the gas were set against experiments, mostly for small molecules on silicon and metals, r²SCAN+rVV10 was off by 0.38 eV on average (70% of their mean size), and too low in 16. On the same structures the error was 0.30 eV (55%) in rev-vdW-DF2, 0.28 eV (51%) in RPBE. RPBE has no dispersion term, so can put a state that dispersion binds, as it does a large adsorbed molecule, far too high. The methods' agreement is therefore also counted without it. A value “on a cluster” is a hybrid's on the slab, corrected to the named method on a cluster that is cut from it, and so isn't independent of that hybrid's."}], "members": [{"member": "hydroxylated α-Al₂O₃(0001), with 15.3 bridging OH per nm²", "note": "Its own record lists a doubt.", "r²SCAN+rVV10": -4.06, "HSE06-D3(BJ)": -3.95, "rev-vdW-DF2": -3.71, "RPBE": -2.96, "ωB97M-V": -4.25}, {"member": "α-cristobalite SiO₂(101) with 4.9 single silanols per nm²", "note": "Its own record lists a doubt.", "r²SCAN+rVV10": -4.12, "HSE06-D3(BJ)": -4.02, "rev-vdW-DF2": -3.8, "RPBE": -3.06}], "agreement": {"margin": 0.03, "all methods but RPBE": {"on_each_member's_sign": {"agree": 2, "disagree": 0}, "on_each_pair's_order": {"agree": 1, "disagree": 0}}, "all methods": {"on_each_member's_sign": {"agree": 2, "disagree": 0}, "on_each_pair's_order": {"agree": 1, "disagree": 0}}, "HSE06-D3(BJ) against r²SCAN+rVV10": {"on_each_member's_sign": {"agree": 2, "disagree": 0}, "on_each_pair's_order": {"agree": 1, "disagree": 0}, "mean_difference": 0.105, "mean_absolute_difference_as_percent_of_the_mean_size": 2.6, "mean_absolute_difference_in_changes_between_members_as_percent_of_their_mean_size": 16.7}, "rev-vdW-DF2 against r²SCAN+rVV10": {"on_each_member's_sign": {"agree": 2, "disagree": 0}, "on_each_pair's_order": {"agree": 1, "disagree": 0}, "mean_difference": 0.335, "mean_absolute_difference_as_percent_of_the_mean_size": 8.2, "mean_absolute_difference_in_changes_between_members_as_percent_of_their_mean_size": 50.0}, "RPBE against r²SCAN+rVV10": {"on_each_member's_sign": {"agree": 2, "disagree": 0}, "on_each_pair's_order": {"agree": 1, "disagree": 0}, "mean_difference": 1.08, "mean_absolute_difference_as_percent_of_the_mean_size": 26.4, "mean_absolute_difference_in_changes_between_members_as_percent_of_their_mean_size": 66.7}}}]}